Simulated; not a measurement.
{"formula": "MoO3", "space_group": "Pnma", "property": "each d shell's own U and V, and the gap and moments with them", "method": {"name": "linear response for U and V, starting from the crystal as relaxed in r²SCAN+rVV10", "program": "dft", "settings": {"element": "Mo"}, "run_in": "PBEsol+U+V", "as_run": ["The DFT code calculated U and V by linear response in PBEsol, without spin and with no atom moved, and repeated that until they were self-consistent."], "by_quantity": ["band gap: PBEsol with its own U and V"], "in_general": "U, the repulsion within a d shell, and V, that with the ligands' p shells, come from their occupations' response to shifted levels, self-consistently in PBEsol, on the ground state's structure and magnetic order. A U belongs to its functional and orbitals, here the 2+ ions'. Gaps missed measured ones by 0.7 eV on average. A 3d oxide's valence top can be falsely O p, as in LiCoO₂. The DFT code calculates the states, their responses and each U and V. Our own scripts take means, gaps and orbitals' shares from its outputs, and the middle of any V that it gives only as a range.", "caveats": ["U and V are calculated, but the orbitals on which they act were chosen here partly for giving gaps nearer to some measured ones, perhaps including this crystal's."]}, "notes": ["The DFT code calculated U and V by linear response in PBEsol, without spin and with no atom moved, and repeated that until they were self-consistent."], "structure": {"cell": {"a": 13.766, "b": 3.677, "c": 3.907}, "sites": [["Mo", "4c", 0.105, 0.25, 0.0779], ["O", "4c", 0.0889, 0.25, 0.5205], ["O", "4c", 0.2256, 0.25, 0.0345], ["O", "4c", 0.4338, 0.25, 0.4999]], "relaxed_in": "r²SCAN+rVV10", "starting_structure": "a measured one from the Crystallography Open Database"}, "values": {"mean_U_by_linear_response_in_eV": 4.57, "mean_V_to_the_ligands_by_linear_response_in_eV": 1.17, "band_gap_by_PBEsol+U+V_in_eV": 2.62, "largest_moment_of_an_atom_by_PBEsol+U+V_in_μB": 0, "d_share_of_the_valence-band_top_by_PBEsol+U+V_in_%": 1}, "notes_on_the_results": {"notes": ["U: Mo 4.57 eV. V: Mo–O 1.13 eV at 1.67 Å and 0.85 eV at 2.38 Å, with 1.22 to 1.29 eV at lengths between. The Mo–O bonds of 2.19 Å take the V of those of 1.74 Å, here and in the mean, since they join the same two atoms of the cell.", "Raising the d levels of one Mo atom drives electrons out of its shell at 0.458 per eV with the potential held, and at 0.154 once the other electrons have responded. U is roughly the difference of those two rates' reciprocals.", "Occupations of the natural d orbitals, out of 1: Mo, 3.79 electrons, 0.43, 0.39, 0.37 × 2, 0.33 of each spin.", "Band gap: U and V give 2.62 eV, the same U alone gives 2.15 eV, and plain PBEsol gives 1.98 eV.", "Within 0.3 eV of the k-mesh's band edges, the valence band is 98% O p, and the conduction band 69% Mo d and 28% O p. Here d is counted on the 2+ ions' orbitals."]}, "run_times": {"this_calculation": ["PBEsol+U+V self-consistent Hubbard parameters by DFPT with ground states and bands (16 atoms, 9 k-points, 12-point q-mesh): 2.4 min on 16 vCPUs (AMD EPYC)."]}}